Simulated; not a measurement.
{"formula": "BaPdO3", "space_group": "R-3m", "property": "spin–orbit splittings at the band edges", "method": {"name": "r²SCAN with spin–orbit coupling", "program": "dft", "known_error": "In our tests on 11 semiconductors with no atom heavier than tellurium, r²SCAN's split-off energies were typically 5% under the measured ones (in Carrier and Wei, arXiv:cond-mat/0403409), while its gaps are usually too narrow, and its spin splittings have had only one test against measurement (Sakano et al., arXiv:1205.3005)."}, "notes": ["The bands, and so the gap, were made self-consistent with spin–orbit coupling, with no atom moved.", "The crystal has an inversion, which with time reversal keeps every level twofold, so no band's spins are split.", "Coordinates of k are in the reciprocal axes of the conventional cell."], "caution": "The crystal's structure or ground state is in some doubt; see the notes after the results.", "values": {"r²SCAN_gap_without_the_coupling_eV": 0.7, "r²SCAN_gap_with_the_coupling_eV": 0.69, "valence_top_at": "zone-boundary point k = (0, 0, 1.5)", "conduction_bottom_at": "near k = (0.29, 0.36, 0.92)", "valence_spin_splitting_meV": 0, "valence_spin_splitting_coefficient_α_eV_Å": 0, "conduction_spin_splitting_meV": 0, "conduction_spin_splitting_coefficient_α_eV_Å": 0}, "structure": {"cell": {"a": 5.758, "c": 22.634}, "sites": [["Ba", "3a", 0, 0, 0], ["Ba", "6c", 0, 0, 0.2289], ["Pd", "3b", 0, 0, 0.5], ["Pd", "6c", 0, 0, 0.3833], ["O", "9e", 0.5, 0, 0], ["O", "18h", 0.1511, 0.8489, 0.5592]], "relaxed_in": "r²SCAN", "starting_structure": "a calculated one from the Alexandria database"}, "ground_state": {"method": "r²SCAN", "program": "dft", "energy_above_hull_meV_per_atom": 57, "magnetic_order": "none"}, "notes_on_the_results": {"notes": ["Without the coupling, neither edge is a threefold level that lies clear of the other bands, so no split-off energy is given.", "The remaining notes are on the crystal's structure and ground state.", "The crystal lies 57 meV per atom above another structure of this formula, one built by analogy with a form of BaMnO₃, in space group P6_3cm.", "In our tests on compounds of Rh, Ir, Pd, Pt or Au with oxygen or a halogen, so narrow a gap in r²SCAN was typically 45 to 65% narrower than HSE06's, which may itself be too wide."]}, "run_times": {"this_property": ["r²SCAN+SOC single point with band energies (15 atoms, 108 k-points, with a search for the band edges over many further k-points): 24 s on 16 vCPUs (Intel Xeon)."]}}